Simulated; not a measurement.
{"formula": "Sc6AlAs2", "space_group": "P-62m", "property": "magnetic moments under pressure", "method": {"name": "r²SCAN, from cells of slightly less and more volume with the shape and atoms relaxed, at 0 K", "program": "dft", "known_error": "In our tests of r²SCAN on three strongly magnetic metals, the net moment's fall with pressure was within 12% of the measured one in two of them, but three times too small in YFe₂, and in 29 crystals whose d ln m/d ln V was 1 or more, another meta-GGA found no magnetic order in half, and typically differed by a factor of two in the rest."}, "notes": ["The remaining notes are on the crystal's structure and ground state.", "r²SCAN can give a metal moments that are too large, or that the real one lacks, and can choose the wrong order."], "structure": {"cell": {"a": 7.292, "c": 4.111}, "sites": [["Sc", "3f", 0.4142, 0, 0], ["Sc", "3g", 0.7472, 0, 0.5], ["Al", "1a", 0, 0, 0], ["As", "2d", "1/3", "2/3", 0.5]], "relaxed_in": "r²SCAN", "starting_structure": "a calculated one from the Alexandria database"}, "values": {"log_moment_slope_with_log_volume": 0.2, "hydrostatic_bulk_modulus_GPa": 79.3}, "ground_state": {"method": "r²SCAN", "program": "dft", "energy_above_hull_meV_per_atom": 49, "magnetic_order": "ferromagnetic"}, "notes_on_the_results": {"notes": ["With 2% less and more volume (steps of 0.02 in ln V), and the shape and atoms relaxed, in the same magnetic order, the pressure changes by +1.65 and −1.52 GPa, which is a bulk modulus of 79.3 GPa. Each 1% of volume changes a by 0.30% and c by 0.41%.", "The integral of the spin density's size, which is 0.70 μB per atom, changes by −0.41% when squeezed and by +0.41% when stretched, so d ln m/d ln V is 0.20. The net moment changes by −0.013 and +0.013 μB per formula unit."]}, "run_times": {"this_property": ["r²SCAN relaxation in a fixed cell, 5 runs (9 atoms, 588 k-points, spin-polarised): from 41 s (2 steps) to 82 s (4 steps) on 16 vCPUs (Intel Xeon), summing to 4.5 min."]}}